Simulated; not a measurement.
{"formula": "Nb2NiAu", "space_group": "P4/mmm", "property": "orbital make-up of the electronic states", "method": {"name": "r²SCAN, with Löwdin's projections of the states", "program": "our DFT code", "known_error": "In our tests on 61 crystals, our DFT code and VASP agreed within 0.05 eV on a centre and 1 point on a share nine times in ten, but another choice of orbitals often changes a share by 10 to 60% of itself, and typically moves a centre by 0.1 eV, or by 0.3 for an early metal's d and 0.7 for a metal's p."}, "notes": ["Our DFT code projects the states on free atoms' orbitals, made orthogonal by Löwdin's method, and our own script averages over energy, so counts and shares are approximate.", "A shell's centre is the mean energy of the middle 80% of its filled states, over all its element's atoms, and its marks are the means around their 10% and 90% points. Its count includes its share of the bonds, so a formally empty shell has one too.", "Energies are from the Fermi level, and states are counted down to −12 eV, or −17 for Nb 4d. A shell may have gaps between its marks, so its centre is a mean and needn't be a level. Weight in a distant band can pull a mark far out, and the centre too.", "Densities of states are of both spins, and are converged to about 5%, except beside narrow peaks and in dips. Those at the Fermi level are averaged over about 0.1 eV, so beside a steep edge they take in its tail.", "The rest of the states lies in shells that aren't named, such as most elements' outer s, or in no orbital, as between the atoms. Most metals' empty p shells aren't projected on, so their neighbours' counts and shares take in part of that weight.", "These states are calculated without spin–orbit coupling, which would split Au 5d."], "caution": "The crystal's structure or ground state is in some doubt; see the notes after the results.", "structure": {"cell": {"a": 3.904, "c": 4.121}, "sites": [["Nb", "2e", 0, 0.5, 0.5], ["Ni", "1a", 0, 0, 0], ["Au", "1c", 0.5, 0.5, 0]], "relaxed_in": "r²SCAN", "starting_structure": "a calculated one from the Alexandria database"}, "values": {"filled_shells": {"Nb 4d": {"electrons_per_atom": 4.4, "centre_eV": -2.35, "lower_mark_eV": -5.9, "upper_mark_eV": -0.5}, "Ni 3d": {"electrons_per_atom": 8.8, "centre_eV": -2.09, "lower_mark_eV": -3.3, "upper_mark_eV": -1.0}, "Au 5d": {"electrons_per_atom": 9.4, "centre_eV": -5.83, "lower_mark_eV": -6.5, "upper_mark_eV": -3.8}}, "states_at_the_fermi_level_per_eV_per_atom": 0.66, "mean_states_per_eV_per_atom_in_ranges_from_the_fermi_level": {"−1.5 to 0 eV": 0.92, "−0.3 to 0 eV": 0.59, "0 to 0.3 eV": 0.79, "0 to 1.5 eV": 0.71}, "shares_at_the_fermi_level_percent": {"Nb 4d": 58, "Ni 3d": 27, "Au 5d": 6, "the rest": 9}, "states_at_the_fermi_level_per_eV_per_atom_of_its_element": {"Nb 4d": 0.77, "Ni 3d": 0.7, "Au 5d": 0.16}}, "ground_state": {"method": "r²SCAN", "program": "our DFT code", "energy_above_hull_meV_per_atom": 89, "magnetic_order": "antiferromagnetic", "kind_of_order_is_decided_in_this_method": false}, "notes_on_the_results": {"notes": ["Within 1.5 eV of the Fermi level the density of states, per eV and atom and averaged over about 0.1 eV, is highest (1.57) at the lower end of that range. Within 1.5 eV of the Fermi level it is lowest (0.22) at +1.35 eV.", "The remaining notes are on the crystal's structure and ground state.", "The magnetic order is undecided, since the lowest states are too close to rank with confidence. Only some starts reach its moments, and DFT often gives such a metal moments that the real one lacks, so this one's may not be real."]}, "run_times": {"this_property": ["Our DFT code, r²SCAN single point with density of states (8 atoms, 9×9×9 k-mesh, 16×16×16 k-mesh for the density of states, spin-polarised): 60 s on 16 vCPUs (Intel Xeon)."]}}